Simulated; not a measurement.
{"formula": "Mg2RhPt5", "space_group": "Pbam", "property": "relaxed structure and formation energy", "method": {"name": "r²SCAN", "program": "our DFT code", "known_error": "On alloys and other crystals with few anions or none in our tests, it missed measured formation enthalpies by 0.05 eV per atom and volumes by 1.5% on average. Its competing phases and elements may have used any of our builds. Put on one zero, their energies agreed within 0.13 meV per atom in nine of ten, but about one magnetic run in fifty ended in another state."}, "notes": ["A learned potential took the relaxation's first steps, and DFT finished it. No distortion of lower symmetry was looked for, except any that an order of spins or orbitals brings, so the crystal may be unstable against one.", "The values with spin–orbit coupling rest on a further run, with no atom moved. All the others leave it out. In our tests on six compounds, our DFT code and VASP differed by 0.01 eV per atom on average in the coupling's effect on the formation energy.", "The hull is built from a list of measured and predicted phases of these elements, in the same method. Most of those were relaxed by a learned potential and then loosely by DFT, which in a few left the potential's cell as it was.", "In our tests the cohesive energies of 22 transition metals missed by 0.4 eV per atom on average, and a compound carries its elements' errors in proportion.", "The states at the Fermi level are averaged over about 0.1 eV.", "A label such as Pt1 counts that element's sites, in the structure's order.", "The formation energy is relative to hcp Mg, fcc Rh and fcc Pt.", "Our list of phases has no other structure of this formula, so none was compared."], "structure": {"cell": {"a": 5.544, "b": 11.092, "c": 3.906}, "sites": [["Mg", "4g", 0.2504, 0.1256, 0], ["Rh", "2b", 0, 0, 0.5], ["Pt", "2d", 0, 0.5, 0.5], ["Pt", "4g", 0.2481, 0.8776, 0], ["Pt", "4h", -0.0002, 0.7519, 0.5]], "relaxed_in": "r²SCAN", "before_relaxation": {"source": "a calculated one from the Alexandria database", "space_group": "Pbam", "cell": {"a": 5.604, "b": 11.219, "c": 3.918}, "sites": [["Mg", "4g", 0.25, 0.1252, 0], ["Rh", "2b", 0, 0, 0.5], ["Pt", "2d", 0, 0.5, 0.5], ["Pt", "4g", 0.2487, 0.8771, 0], ["Pt", "4h", 0.0007, 0.7517, 0.5]]}}, "values": {"formation_energy_eV_per_atom": -0.568, "energy_above_hull_meV_per_atom": 15, "cohesive_energy_eV_per_atom": 5.23, "band_gap_eV": 0.0, "states_at_fermi_level_per_eV_per_atom": 0.88, "unenhanced_sommerfeld_coefficient_mJ_per_K2_per_mol_of_atoms": 2.06, "density_g_per_cm3": 15.58, "volume_Å3_per_atom": 15.01, "magnetic_order": "none", "formation_energy_with_spin_orbit_eV_per_atom": -0.545, "band_gap_with_spin_orbit_eV": 0.0, "states_at_fermi_level_with_spin_orbit_per_eV_per_atom": 0.81, "dimensions_of_bonding": 3, "is_polar": false, "nearest_neighbours_Å": {"Mg–Pt": 2.75, "Rh–Pt": 2.75, "Pt–Pt": 2.76}, "neighbours": {"Mg": "10 Pt at 2.75 to 2.80 Å and 2 Rh at 2.77 Å [cuboctahedron]", "Rh": "8 Pt (6 at 2.75 and 2 at 2.77 Å) and 4 Mg at 2.77 Å [cuboctahedron]", "Pt1": "6 Pt (4 at 2.76 and 2 at 2.79 Å), 4 Mg at 2.77 Å and 2 Rh at 2.77 Å [cuboctahedron]", "Pt2": "2 Rh at 2.75 Å, 4 Mg at 2.75 to 2.80 Å and 6 Pt (2 at 2.76, 2 at 2.77 and 2 at 2.80 Å) [cuboctahedron]", "Pt3": "1 Rh at 2.75 Å, 4 Mg (2 at 2.75 and 2 at 2.77 Å) and 7 Pt (4 at 2.77, 1 at 2.79 and 2 at 2.80 Å) [cuboctahedron]"}, "shortest_distances_of_other_pairs_Å": {"Mg–Mg": 3.91, "Rh–Rh": 3.91}, "lowest_mixture_of_other_formulas": [{"formula": "MgPt3", "space_group": "Pm-3m", "share_of_atoms": 0.75, "formation_energy_eV_per_atom": -0.625, "structure_is_from": "the Materials Project"}, {"formula": "MgPt", "space_group": "P4/mmm", "share_of_atoms": 0.125, "formation_energy_eV_per_atom": -0.912, "structure_is_by_analogy": true}, {"formula": "Rh", "share_of_atoms": 0.125}], "energy_above_that_mixture_meV_per_atom": 15}, "notes_on_the_results": {"notes": ["No lower state came from starting with parallel or opposed spins."]}, "run_times": {"relaxation_and_ground_state": ["The learned potential PET-MAD, first guess at the structure, which DFT may not use (16 atoms): 12 s on 4 vCPUs (AMD EPYC).", "Our DFT code, r²SCAN single point, 5 runs (16 atoms): from 11 s (140 k-points, light settings) to 39 s (32 k-points, spin-polarised) on 4 vCPUs, summing to 84 s.", "Our DFT code, r²SCAN single point, 18 runs: from 12 s (16 atoms, 140 k-points, spin-polarised, light settings) to 64 s (32 atoms, 80 k-points, spin-polarised, light settings) on 16 vCPUs (Intel Xeon), summing to 7.5 min.", "Our DFT code, r²SCAN relaxation (16 atoms, 180 k-points, 5 steps): 13 s on 16 vCPUs (Intel Xeon).", "Our DFT code, r²SCAN single point with band energies (16 atoms, 180 k-points, bands at 179 k-points): 26 s on 16 vCPUs (Intel Xeon).", "Our DFT code, r²SCAN single point with density of states (16 atoms, 108 k-points, 864-point k-mesh for the density of states): 21 s on 16 vCPUs (Intel Xeon).", "Our DFT code, r²SCAN+SOC single point with density of states (16 atoms, 108 k-points, 864-point k-mesh for the density of states): 2.2 min on 16 vCPUs (Intel Xeon).", "Together these used 2.9 vCPU-hours."]}}